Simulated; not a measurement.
{"property": "migration barrier of a dopant or an impurity", "host": "ZnSe", "host_structure": "zinc-blende", "guest": "B", "defect": "interstitial B", "charge": 1, "unpaired_electrons": 0, "choice_of_charge": "A rough first look in r²SCAN tried the charges +3, +1 and −1. This one was taken as the lowest of those over part of the gap. It needn't be the stable one at a given Fermi level.", "definition": "The highest point of the lowest path that was found on which the guest can travel without end in at least one direction, counted from the defect's lowest form (a form is a relaxed local minimum), at a fixed charge and spin. As for diffusion in equilibrium, the path needn't pass through that form, though a guest that starts there has to get out of it first. The guest may take a host atom's site while that atom stays beside it (within 3.3 Å for the lowest form, unless the path has a lower one, and about 4.7 Å on the way, or 0.3 Å more in the larger cell). It leaves out the energy to form the defect, and any trapping at others.", "method": "Plane-wave PAW DFT in our DFT code, on the host's r²SCAN lattice, with the supercell fixed and all atoms free. Forms were relaxed from many starts and joined by climbing-image elastic bands, in r²SCAN at 420 eV, in 64 sites with 2×2×2 k-points. The search then went on from its low forms and hops in 128 sites with one mean-value k-point. In all it took 106 relaxations and 62 bands in r²SCAN. r²SCAN's barrier is from single points on the deciding structures, at 520 eV with 2×2×2 k-points. HSE06's adds to each of those the change from r²SCAN to HSE06 in the 64-site cell, where both relaxed the forms and the bands. HSE06 had no search of its own. The barrier has no spin polarisation. Single points at 420 eV, with the searches' k-points, then tested the lowest form and the highest saddle against r²SCAN's triplet and, if that lay under 2.5 eV above, against a start with opposite spins. Warnings about magnetism can come from those. A charged cell has a uniform background, and no correction, which would nearly cancel in a barrier. There is no zero-point, thermal, spin–orbit or added dispersion term.", "known_errors": "Against measured barriers of interstitials, r²SCAN missed 13 in covalent semiconductors, mostly silicon, by 0.11 eV on average (at worst 0.75 too low); 5 of H, Li and He in TiO₂, SnO₂ and In₂O₃ by 0.42 eV on average (at worst 1.15 too low); and 10 loosely measured ones, most in nitrides, by 0.43 eV on average (at worst 1.15 too low). HSE06 did about as well. None was of a halogen or in HfO₂, ZrO₂ or Al₂O₃, and a measured barrier can include trapping or be along a harder direction. The search can miss a lower form or path. A second one, with other random starts and twice the effort, moved 3 of 97 barriers by over 0.1 eV. VASP, on the same structures, came within 0.02 eV of 18 r²SCAN barriers of closed-shell defects in hosts with a gap, on average, and 0.11 at worst.", "migration_barrier_eV": {"r2SCAN": 0.58, "HSE06": 0.79}, "r2SCAN_barrier_is_for_travel": "in all three dimensions", "directions": {"about": "These are r²SCAN's as relaxed, and those by extent count from form A. Directions and planes are in the conventional cell, and stand for their equivalents, which together may span more dimensions than one path does. All but the lowest had a lighter search, and so are upper bounds.", "r2SCAN_barriers_by_extent_of_travel_eV": {"in all three dimensions": 0.6}, "if_it_never_rests_on_a_host_site": {"r2SCAN_barrier_eV": 0.56, "from_a_form_whose_r2SCAN_energy_is_eV": 0.04, "which_is": "B 0.8 Å from a site of Se, with a displaced Se atom 1.8 Å from it. Nearest to the guest are 1 Se at 1.80 Å and 1 Zn at 1.97 Å."}}, "path": {"about": "Structures and energies here are r²SCAN's as relaxed, before the final single points, and energies count from form A. A letter stands for all of a form's copies by symmetry, and a hop may be taken either way. Up to five of the lowest forms are listed, with those on the path. Other atoms than those named may lie well off their sites.", "forms": {"A": {"r2SCAN_energy_eV": 0.0, "is": "B 0.5 Å from a site of Zn, with a displaced Zn atom 1.9 Å from it. Nearest to the guest are 1 Zn at 1.93 Å and 3 Se at 2.11 to 2.12 Å."}, "B": {"r2SCAN_energy_eV": 0.04, "is": "B 0.8 Å from a site of Se, with a displaced Se atom 1.8 Å from it. Nearest to the guest are 1 Se at 1.80 Å and 1 Zn at 1.97 Å."}, "C": {"r2SCAN_energy_eV": 0.17, "is": "B 0.9 Å from a site of Zn, with a displaced Zn atom 1.9 Å from it. Nearest to the guest are 1 Zn at 1.94 Å and 2 Se at 1.99 Å."}, "D": {"r2SCAN_energy_eV": 0.41, "is": "B between the sites. Nearest to the guest are 2 Se at 1.95 to 2.07 Å and 1 Zn at 2.02 Å."}, "E": {"r2SCAN_energy_eV": 0.67, "is": "B between the sites. Nearest to the guest are 2 Se at 2.04 Å, 1 Zn at 2.09 Å and 1 Zn at 2.37 Å."}}, "hops": [{"hop": 1, "between": ["C", "A"], "largest_moves": "Zn by 1.2 Å and B by 0.8 Å", "r2SCAN_energies_along_it_eV": [0.17, 0.23, 0.38, 0.13, 0.02]}, {"hop": 2, "between": ["B", "C"], "largest_moves": "B by 1.4 Å and Se by 1.0 Å", "r2SCAN_energies_along_it_eV": [0.05, 0.21, 0.6, 0.37, 0.2, 0.17], "is_the_highest": true}, {"hop": 3, "between": ["B", "B"], "largest_moves": "Se by 1.7 Å and B by 1.3 Å", "r2SCAN_energies_along_it_eV": [0.05, 0.18, 0.42, 0.39, 0.11, 0.05]}], "a_sequence_of_hops_that_repeats": [1, 2, 3, 2, 1], "at_the_highest_saddle": "Nearest to the guest are 1 Se at 1.86 Å and 1 Zn at 1.93 Å."}, "r2SCAN_as_relaxed_by_sites_in_the_supercell_eV": {"64": 0.57, "128": 0.6, "64, for the larger cell's form and saddle": 0.57}, "structures": {"about": "The cells are the host's r²SCAN ones. The atoms are those within 4.5 Å of the guest, in Å from it, as r²SCAN relaxed them. The saddle needn't lie beside the lowest form.", "space_group": "F-43m (216)", "conventional_cell_ang": [[5.666, 0.0, 0.0], [0.0, 5.666, 0.0], [0.0, 0.0, 5.666]], "supercell_ang": [[0.0, 11.332, 11.332], [11.332, 0.0, 11.332], [11.332, 11.332, 0.0]], "lowest_form": ["B 0.00 0.00 0.00", "Zn 1.11 -1.11 -1.11", "Se 1.39 1.12 1.12", "Se -1.13 -1.40 1.11", "Se -1.13 1.11 -1.41", "Zn 0.14 2.61 2.61", "Zn -2.63 2.61 -0.17", "Zn -2.63 -0.17 2.61", "Zn 3.00 -0.30 2.50", "Zn 3.00 2.50 -0.30", "Zn 0.28 -3.02 2.49", "Zn 0.28 2.50 -3.02", "Zn -2.52 -3.02 -0.30", "Zn -2.52 -0.30 -3.02", "Se 2.36 -2.39 -2.39", "Se -1.21 1.19 4.05", "Se -1.21 4.05 1.19", "Se -4.06 1.19 1.18"], "highest_saddle": ["B 0.00 0.00 0.00", "Se -1.09 -1.03 1.11", "Zn 0.54 0.54 -1.77", "Se 1.77 1.81 0.62", "Zn 0.74 -2.43 2.23", "Zn -2.36 -2.31 -0.87", "Zn -2.48 0.80 2.25", "Se -0.94 2.19 -2.56", "Se 2.18 -0.92 -2.59", "Zn 3.36 0.56 2.00", "Zn 0.52 3.40 2.00", "Se 2.01 -0.84 3.50", "Zn 3.41 -2.22 -0.88", "Se -0.87 2.05 3.51", "Se 1.99 -3.63 0.55", "Zn -2.25 3.44 -0.87", "Se -3.68 2.03 0.55", "Se -0.82 -3.60 -2.25", "Se -3.65 -0.79 -2.25", "Zn 0.56 -2.30 -3.81", "Zn -2.33 0.60 -3.80"]}, "warnings_in_any_run_including_those_set_aside": {"cutoff_below_recommended": "The cutoff of 420 eV is below the recommended 500 eV.", "barrier_in_doubt": "The path is highest at an end point, so it has no barrier, to the accuracy of force_tolerance.", "neb_end_point": "The last end point is at least 0.360 eV higher than another geometry on the same side of the energy maximum, so the barrier from this end point is underestimated.", "lost_moment": "An atom or the cell lost its initial magnetic moment."}, "run_times": ["a first look at one charge, with several r²SCAN relaxations side by side, in our DFT code (65 atoms): 854 s on 16 vCPUs (AMD EPYC).", "a stretch of the search, which is many r²SCAN relaxations and elastic bands, in our DFT code, 5 runs (65 to 129 atoms): 3,199 to 6,442 s each on 16 vCPUs (AMD EPYC).", "r²SCAN single point, in our DFT code, 2 runs (65 atoms): 70 to 72 s each on 16 vCPUs (AMD EPYC).", "r²SCAN single point, at the higher cutoff and on the finer mesh, in our DFT code, 5 runs (129 atoms): 201 to 228 s each on 16 vCPUs (AMD EPYC).", "relaxations in r²SCAN and then in HSE06, in our DFT code, 3 runs (65 atoms): 309 to 361 s each on 16 vCPUs (AMD EPYC).", "elastic bands in r²SCAN and then in HSE06, with their ends' relaxations, in our DFT code, 2 runs (65 atoms): 1,376 to 1,504 s each on 16 vCPUs (AMD EPYC).", "HSE06 single point, in our DFT code (65 atoms): 317 s on 16 vCPUs (AMD EPYC).", "r²SCAN single points that test a closed shell against spin-polarised states, in our DFT code (129 atoms): 430 s on 16 vCPUs (AMD EPYC).", "r²SCAN and HSE06 single points that test a closed shell against spin-polarised states, in our DFT code, 2 runs (65 atoms): 1,702 to 1,856 s each on 16 vCPUs (AMD EPYC)."]}